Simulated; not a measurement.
{"film": "amorphous InGaZnO₄", "guest": "Ge", "method": "Plane-wave PAW DFT in our DFT code, at Γ, in fixed periodic cells with one added atom of the guest. Many starts were proposed by a learned potential, and r²SCAN found every structure here, with a cutoff of 330 eV, coarse grids and a held total spin. Energies are single points at those structures, with a free spin and the program's search for lower electronic states, in r²SCAN, r²SCAN+rVV10 and PBEsol at 570 eV, and in HSE06 and DD-PBE0 at 510 eV. (The cutoffs are smooth, and the program's warnings quote their upper ends, 10% higher.) Another method may prefer another site, spin or path than r²SCAN's. DD-PBE0 is PBE0 with 1/ε∞ of exact exchange, here 0.25. A full shell with a wide gap was tested for a magnetic state only in r²SCAN. There is no spin–orbit coupling, and no thermal or zero-point term. A cell's highest filled and lowest empty Kohn–Sham levels are given where they lie at the guest, shifted for its images, which can put them outside the gap.", "cells": "The film is modelled by 6 periodic cells, with no surface, which were chosen from 8 for a low energy and a wide gap. First the learned potential PET-MAD-S 1.6 quenched them from the melt at a median rate of about 60 K/ps, with springs to keep hot anions from pairing. r²SCAN, in an earlier build of our DFT code, then aged each by keeping whichever of over 100 local disturbances lowered it, and r²SCAN+rVV10 relaxed it to zero stress. This record uses 3 of them.", "check_against_measurements": "We found no measured energy of solution or charge level to check these against. Ten ions' bonds in silica, two silicate glasses and As₂Se₃ were a mean of 3.7% from those in X-ray absorption, and mostly too long, which missed our mark of 3%. The measured ions have compensating charges nearby, which these lack, and six are in a glass of another composition.", "known_errors": "Cells scatter by a median 0.14 eV, and in 10 trials another seed's first search moved the stablest energy by a mean of 0.15 eV (each about 6% of a typical one), and at worst by 0.65 eV. In cells four times as large, 9 energies at charge +1 moved by a mean of 0.02 eV (about 1%), 16 at +2 by 0.10 eV (2%), and 10 at higher charges by 0.25 eV (5%), and at worst by 0.53 eV. About a tenth of charged sites have a potential that is centred away from the guest, and can be further off. VASP's r²SCAN, at the same structures, differed from 21 energies of solution by a mean of 0.04 eV (1.5%). A search twice as hard found a site over 0.1 eV lower for 16 of 81 charges, and ended that much higher for 3. Real films have rarer and deeper sites, and other defects, than a few small cells do, and their density may differ.", "film_alone": {"atoms_in_a_cell": {"Ga": 15, "In": 15, "O": 60, "Zn": 15}, "density_g_per_cm3": 6.12, "r²SCAN_permittivity_at_Γ_as_a_median_of_three_cells": {"static": 12.6, "optical": 3.97}, "gap_at_Γ_eV": {"r²SCAN": 1.51, "r²SCAN+rVV10": 1.47, "PBEsol": 0.96, "HSE06": 2.66, "DD-PBE0": 3.38}}, "definitions": "An energy of solution is that of moving one atom from its own crystal (diamond-type Ge, relaxed in each semilocal method on a dense mesh), or from the vacuum, to the lowest site found in a cell. Any electrons go to or from the middle of that method's gap. A real contact sets another Fermi level, and each eV higher adds the charge × 1 eV, so a negative energy needn't mean that the metal dissolves. A charge is the whole cell's, and needn't be the guest's oxidation state. Its images are corrected by Kumagai and Oba's scheme. Charges from 0 to +4 were tried. A learned potential relaxed over 100 starts in a cell, in its voids and its bonds, and at each charge r²SCAN relaxed the lowest few and some others. In cell 1 r²SCAN also started from low sites found there for Cr, Mn and Sn. In cell 2 r²SCAN also started from low sites found there for Ti, Zr and Cr. In cell 3 r²SCAN also started from low sites found there for Ru, Mn and Ti. The guest replaces no atom, so a slow reaction with the film could end lower. A charge has values only if r²SCAN leaves no loose electron, hole or spin in the film in at least half of the cells, though the film's own bonds may take up or give a pair of electrons. A level under 0 or over the gap lies in a band. Two of the film's atoms count as bonded up to 0.33 Å over their covalent radii's sum, unless both are Si, Ge, B or P and they share two or more N, O or C neighbours. A bond is listed as broken or made only if their distance also changes by over 0.5 Å, and a metal's contacts with metals, Si or Ge aren't listed.", "stablest_charge_at_mid-gap": {"r²SCAN": "+4", "r²SCAN+rVV10": "+4", "PBEsol": "+4", "HSE06": "+4", "DD-PBE0": "+4"}, "its_mean_energy_of_solution_eV": {"from_its_crystal": {"r²SCAN": -3.68, "r²SCAN+rVV10": -3.96, "PBEsol": -4.08}, "from_the_free_atom": {"r²SCAN": -7.56, "r²SCAN+rVV10": -8.02, "PBEsol": -8.22, "HSE06": -8.56, "DD-PBE0": -8.67}}, "references'_moments_μB": {"the_free_atom": 2.0}, "methods_agree_on": {"the_sign_from_its_crystal": true, "the_sign_from_the_free_atom": true}, "by_charge": {"+4": {"mean_from_its_crystal_eV": {"r²SCAN": -3.68, "r²SCAN+rVV10": -3.96, "PBEsol": -4.08}, "mean_from_the_free_atom_eV": {"r²SCAN": -7.56, "r²SCAN+rVV10": -8.02, "PBEsol": -8.22, "HSE06": -8.56, "DD-PBE0": -8.67}, "r²SCAN_lowest_sites": {"cell 1": {"from_its_crystal_eV": -3.72, "charge_correction_in_that_eV": 1.78, "film's_bonds_changed": {"broken": {"Ga–O": 5, "In–O": 7, "Zn–O": 9}, "made": {"Ga–O": 7, "In–O": 10, "Zn–O": 8}}, "neighbours_Å": "O 1.74, O 1.75, O 1.75, O 1.76", "guest's_Bader_charge_e": 2.49, "cell's_moment_μB": 0, "atoms_within_3.6_Å_of_the_guest_xyz": "O -1.25 1.18 0.26; O -0.02 -1.04 1.40; O -0.05 -1.21 -1.27; O 1.61 0.65 -0.31; O -2.55 -1.42 0.29; Ga 2.69 -0.66 -1.16; Zn 0.47 -0.48 -3.06; In -2.01 -1.67 -1.78; Ga -1.55 -2.15 1.81; Zn -3.16 0.48 0.41; In 0.39 -0.29 3.29; O 2.94 -1.72 0.31; Zn 2.53 2.35 0.06; In -1.01 3.31 0.06; O -0.85 2.76 -1.95; Zn -2.22 1.44 -2.37"}, "cell 2": {"from_its_crystal_eV": -3.93, "charge_correction_in_that_eV": 1.84, "film's_bonds_changed": {"broken": {"Ga–O": 5, "In–O": 1, "Zn–O": 6}, "made": {"Ga–O": 4, "In–O": 1, "Zn–O": 6}}, "neighbours_Å": "O 1.78, O 1.81, O 1.85, O 1.86, O 1.96", "guest's_Bader_charge_e": 2.5, "cell's_moment_μB": 0, "atoms_within_3.6_Å_of_the_guest_xyz": "O 1.39 -0.94 -0.60; O 0.99 1.40 0.58; O -0.41 0.82 -1.61; O -1.56 -1.00 -0.18; O -0.43 -0.22 1.90; O 0.14 -2.86 1.25; Ga -1.77 2.06 -1.61; Zn -2.39 -0.95 -1.97; In -2.30 -1.27 1.93; In 2.69 0.83 1.74; Zn 0.95 1.47 -2.81; Ga -1.21 -3.11 -0.07; O -1.60 2.96 -0.01; In 2.12 -2.66 0.37; Ga 3.14 -0.30 -1.37; In 0.25 3.04 1.59; In 0.80 -1.54 3.04; O 2.63 -1.28 2.08"}, "cell 3": {"from_its_crystal_eV": -3.4, "charge_correction_in_that_eV": 1.48, "film's_bonds_changed": {"broken": {"Ga–O": 11, "In–O": 17, "Zn–O": 11}, "made": {"Ga–O": 8, "In–O": 13, "Zn–O": 10}}, "neighbours_Å": "O 1.74, O 1.75, O 1.75, O 1.81", "guest's_Bader_charge_e": 2.51, "cell's_moment_μB": 0, "atoms_within_3.6_Å_of_the_guest_xyz": "O 0.76 -0.17 1.55; O 1.33 -0.35 -1.08; O -1.01 1.24 -0.71; O -1.02 -1.49 -0.11; O -1.97 1.21 1.82; Zn 2.91 -1.28 -0.34; In 0.04 -3.22 -0.80; Ga -1.81 -2.49 1.27; Zn 2.26 0.83 -2.33; Ga -0.85 2.15 -2.42; O 2.03 2.50 1.07; O 1.02 2.41 -2.39; In 0.28 -0.94 3.43; In 2.23 1.09 2.58"}}}}, "charges_with_no_value": {"0": "In r²SCAN an electron lies in the film, away from the guest, in most or all of the cells.", "+1": "In r²SCAN an electron lies in the film, away from the guest, in most or all of the cells.", "+2": "In r²SCAN an electron lies in the film, away from the guest, in most or all of the cells.", "+3": "In r²SCAN an electron lies in the film, away from the guest, in most or all of the cells."}, "notes_on_the_results": {"doubts": ["The search found the cell lower at mid-gap at charge +3, which has no value."]}, "run_times": ["the guest's starting places, by geometry alone, 3 runs: 9 s each on 4 vCPUs (AMD EPYC).", "relaxations with a learned potential, and not DFT, 30 runs (106 atoms): 4 to 29 s each on one shared H100.", "relaxations at each charge, in r²SCAN at the searches' cutoff, in our DFT code, 3 runs (106 atoms): 1,073 to 1,179 s each on 8 vCPUs (AMD EPYC).", "relaxations at each charge, in r²SCAN at the searches' cutoff, in our DFT code, 6 runs (106 atoms): 2 to 171 s each on 4 vCPUs (AMD EPYC, Intel Xeon).", "single points in r²SCAN, then r²SCAN+rVV10, then PBEsol, with the search for lower states, in our DFT code, 6 runs (105 to 106 atoms): 70 to 153 s each on 8 vCPUs (AMD EPYC, Intel Xeon).", "single points in HSE06, then DD-PBE0, with the search for lower states, in our DFT code, 3 runs (105 atoms): 19 to 26 s each on one H200.", "relaxations of the film with the guest taken out, in r²SCAN at the searches' cutoff, in our DFT code, 3 runs (105 atoms): 124 to 270 s each on 4 vCPUs (Intel Xeon).", "single points in r²SCAN, with the search for lower states, in our DFT code, 3 runs (105 atoms): 42 to 60 s each on 8 vCPUs (AMD EPYC, Intel Xeon).", "single points in HSE06, then DD-PBE0, with the search for lower states, in our DFT code (106 atoms): 25 s on one H100.", "single points in HSE06, then DD-PBE0, with the search for lower states, in our DFT code, 2 runs (106 atoms): 526 to 613 s each on 16 vCPUs (AMD EPYC, Intel Xeon).", "the free atom in r²SCAN, in our DFT code (1 atoms): 193 s on 8 vCPUs (AMD EPYC).", "the free atom in r²SCAN+rVV10, in our DFT code (1 atoms): 156 s on 8 vCPUs (AMD EPYC).", "the free atom in PBEsol, in our DFT code (1 atoms): 48 s on 8 vCPUs (AMD EPYC).", "the free atom in HSE06, in our DFT code (1 atoms): 116 s on 8 vCPUs (AMD EPYC).", "the free atom in DD-PBE0, in our DFT code (1 atoms): 82 s on 8 vCPUs (AMD EPYC).", "the guest's own crystal, relaxed in r²SCAN, in our DFT code (2 atoms): 9 s on 8 vCPUs (AMD EPYC).", "the guest's own crystal, relaxed in r²SCAN+rVV10, in our DFT code (2 atoms): 16 s on 8 vCPUs (AMD EPYC).", "the guest's own crystal, relaxed in PBEsol, in our DFT code (2 atoms): 8 s on 8 vCPUs (AMD EPYC)."]}